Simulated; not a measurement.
{"reaction": "[Sc(C₅H₇O₂)(H₂O)₅]²⁺ ⇌ [Sc(C₅H₇O₂)(OH)(H₂O)₃]⁺ + H₂O + H⁺", "what": "Loss of a proton from Sc(III) with 1 × acetylacetonate, at a net charge of +2", "ligand": {"name": "acetylacetonate", "as_a_neutral_molecule": "C₅H₈O₂", "SMILES_without_its_movable_protons,_and_with_its_donors_numbered": "CC(=[O:1])[CH-:3]C(C)=[O:2]"}, "about": "An equilibrium in water at 25 °C and infinite dilution, of the sort that decides what wet etches, cleans and polishes dissolve and keep in solution. A complex here has one central atom, and is given in its lowest form found, with whatever number of bound waters that has. Ions and ligands are crossed to fill series, so many of these species would really precipitate, polymerise or react further, or form too slowly to be seen, and none of that is considered.", "series": ["Loss of a proton from M(III) with 1 × acetylacetonate, at a net charge of +2", "Loss of a proton from Sc(III) with 1 × L, at a net charge of +2", "Loss of a proton from Sc(III) with n × acetylacetonate, at a net charge of +3 − n", "Loss of a proton from Sc(III) with 1 × acetylacetonate, at a net charge of q"], "method": {"solvent": "There are two models of the water, both inside a continuum. The fuller one gives each solute 12 explicit outer waters, beyond any that are bound to its centre. The other has no outer waters. The continuum has no hydrogen bonds, and hydrates small or highly charged ions too weakly, so without outer waters a reaction that neutralises charge is often too favourable by many powers of ten.", "structures": "The learned potential OrbMol-v2, with a cheap continuum and corrections from DFT, searched the number of bound waters, the donors, the protons' places, the shape and the conformation. The lowest forms were then relaxed in B3LYP-D4 by PySCF, in C-PCM water with SMD's radii, with def2-SVP on H to F, def2-TZVP on heavier atoms (less the main groups' f functions), and diffuse functions on N, chalcogens and halogens. They were ranked by their free energy in ωB97M-V, the main method, less 8 kJ/mol for each bound water, which is our estimate of its gain from outer waters. The lowest was given outer waters, as were any close second and any likely form with one or two more bound waters, which may last only among outer ones. The lowest of those was then taken, by that method and the potential's vibrations, or by DFT's own where those were in doubt. It's used in every method. The model with no outer waters uses the form from which that cluster was begun, which needn't be its own lowest. Except under its clusters, a species is described below as it is with no outer waters.", "outer_waters": "The learned potential searched about 250 arrangements of the outer waters on that form, and B3LYP-D4 relaxed the whole of the likeliest cluster in which the solute keeps its protons and ligands. Its vibrations are from one-sided differences of DFT's forces, less the potential's estimate of their anharmonic error. A solute X has the chemical potential of X(H₂O)₁₂, less that of (H₂O)₁₂ at a twelfth of the liquid's concentration. One minimum so stands for the liquid's many arrangements. Bound waters may come off as it relaxes, which leaves more than 12 outer ones, and those further ones are subtracted at water's own chemical potential. The solute's conformation isn't searched again among the waters, so it may keep an inner hydrogen bond that they would really open. A free ligand, or an ion with only water's ligands, usually has the mean of two or three independent searches. Any CCSD(T) value with outer waters is ωB97M-V's, plus what CCSD(T) changes in the reaction without them, in which each proton is for this counted as H₃O⁺ less H₂O. There is none if a species has another form among the waters.", "free_energies": "All methods share the terms for nuclear motion: a rigid rotor with B3LYP-D4's unscaled harmonic vibrations, from differences of its forces, with Grimme's free-rotor entropy for modes under about 100 cm⁻¹. Small imaginary wavenumbers, which waters' nearly free turns often give, count as real. The terms include the spin's multiplicity and the symmetry number, which for a complex and its clusters is that of its donors on the nearest ideal polyhedron, halved if it's chiral and its ligand isn't. A linear complex has the whole molecule's, if that is larger. Other forms, conformers and orbital degeneracy aren't counted. Solutes are at 1 mol/L, and water is the pure liquid.", "energies": "Final energies are single points by PySCF, in the def2-TZVPD basis with density fitting, in SMD's continuum of water at 25 °C, with SMD18's radii for Br and I and at least 2 Å for each metal. Elements past Kr have def2's scalar-relativistic core potentials, and there is no other relativity, no spin–orbit coupling and no counterpoise correction. The second continuum is C-PCM, with 1.2 times the van der Waals radii (1.32 Å for H, and at least 2.4 Å for metals) and no surface tensions. The values in a vacuum are on the same structures. There most ions with two or more negative charges don't bind their last electrons, which only the basis holds in.", "water": "With outer waters, a water molecule's chemical potential is the step from (H₂O)₁₂ to (H₂O)₁₃, by the means of about 16 searches of each. Without them, it's that of one molecule in the continuum, at 55.34 mol/L.", "protons": "With outer waters, the proton's chemical potential is calculated, as the step from (H₂O)₁₂ to H⁺(H₂O)₁₂. Without them it isn't calculated: its hydration free energy is −1112.5 kJ/mol, which Tissandier and colleagues derived from measurements (as given by Kelly, Cramer and Truhlar, J. Phys. Chem. B 111, 408).", "properties": "Charges, spins and Wiberg's bond orders are of ωB97M-V's orbitals in SMD, in intrinsic atomic orbitals that are built on the free atoms' Hartree–Fock orbitals. The frontier levels are that calculation's too, where the lowest empty one is often a diffuse state, and the dipole is about the centre of mass.", "tests": "Of 464 species that were searched again with twice the starts, 13 came out over 14 kJ/mol lower with outer waters, which is 2.5 powers of ten in a constant, and 13 as much higher. The largest fall was 25 kJ/mol. Of 925 searches of outer waters on ions that had several, 1 ended over 25 kJ/mol above their middle one, or the lower of two. Such a stray is left out, but wouldn't be noticed in a complex with a ligand, which nearly always has only one. In 189 reactions with no outer waters, ωB97M-V/def2-QZVPPD was 2.9 kJ/mol from the main method on average (4.2% of their free energies' mean size). In 189 reactions with no outer waters, ωB97M-V by Psi4 was 0.9 kJ/mol from the main method on average (1.3% of their free energies' mean size).", "runs": "The runs below include those on rival forms, whose warnings needn't apply to the forms that are used."}, "results": [{"model": "with 12 outer waters", "equation": "[Sc(C₅H₇O₂)(H₂O)₅]²⁺ ⇌ [Sc(C₅H₇O₂)(OH)(H₂O)₃]⁺ + H₂O + H⁺", "known_error": "Against 183 pKa values of complexes and oxoacids that were measured, or follow from measured constants, ωB97M-V's values with 12 outer waters were 1.6 powers of ten off on average (26% of their mean size), with a mean error of −0.3. The other methods' average misses were: PBE0-D3(BJ) 2.2, r²SCAN-D4 2.6, CCSD(T) 2.1 (on 81). Between like-charged cases that differ only in the ion or the ligand, the 1548 changes were off by 55% of their measured mean size, and 90% of the 1221 of a power of ten or more had the right sign. Within one oxidation state, the 563 changes were off by 80% of their measured mean size, and 85% of the 362 of a power of ten or more had the right sign. The check of ωB97M-V, whose marks were 2 powers of ten, 50% and 85%, was missed. For the 27 with this case's charges, the mean error was −0.4, with a standard deviation of 1.6. For the 4 with this ion, the mean error was −0.2. Too few have this ligand to give an error for those.", "scatter": "Independent searches of one solute's outer waters scatter by about 6 kJ/mol, which here is a standard deviation of about 1.4 in the value.", "pKa": {"ωB97M-V": 2.4, "PBE0-D3(BJ)": -1.2, "r²SCAN-D4": -0.2}, "agreement": "The 3 methods differ in sign, and span 3.6, or 150% of ωB97M-V's value. They share the structures and the model of the water, whose errors aren't in that spread."}, {"model": "with no outer waters", "equation": "[Sc(C₅H₇O₂)(H₂O)₅]²⁺ ⇌ [Sc(C₅H₇O₂)(OH)(H₂O)₃]⁺ + H₂O + H⁺", "known_error": "Against 184 pKa values of complexes and oxoacids that were measured, or follow from measured constants, ωB97M-V's values with no outer waters were 3.7 powers of ten off on average (61% of their mean size), with a mean error of −1.6. The other methods' average misses were: PBE0-D3(BJ) 3.7, r²SCAN-D4 3.6, LC-ωPBE-D3(BJ) 3.8, CCSD(T) 4.3 (on 98). Between like-charged cases that differ only in the ion or the ligand, the 1583 changes were off by 91% of their measured mean size, and 87% of the 1256 of a power of ten or more had the right sign. Within one oxidation state, the 564 changes were off by 118% of their measured mean size, and 85% of the 363 of a power of ten or more had the right sign. The check of ωB97M-V, whose marks were 2 powers of ten, 50% and 85%, was missed. For the 27 with this case's charges, the mean error was −3.1, with a standard deviation of 2.6. For the 4 with this ion, the mean error was −1.9. Too few have this ligand to give an error for those.", "pKa": {"ωB97M-V": 0.3, "PBE0-D3(BJ)": 1.9, "r²SCAN-D4": 1.6, "LC-ωPBE-D3(BJ)": 2.0}, "agreement": "The 4 methods agree in sign, and span 1.7. They share the structures and the model of the water, whose errors aren't in that spread.", "in_another_continuum": {"ωB97M-V in C-PCM": -1.9}}], "free_energy's_parts_kJ_per_mol": {"ωB97M-V energy in a vacuum": 742.7, "ωB97M-V SMD solvation": 465.3, "the protons' cited hydration": -1112.5, "B3LYP-D4 nuclear motion, with spin and symmetry": -93.5, "total with no outer waters": 1.9, "ωB97M-V change to the model with outer waters": 11.5, "total with 12 outer waters": 13.4}, "species": [{"species": "[Sc(C₅H₇O₂)(H₂O)₅]²⁺", "spin": "singlet", "coordination_number": 7, "shape": "capped trigonal prismatic", "opposite_each_other": ["H₂O and H₂O"], "bonds_to_the_centre": [{"donor": "carbonyl O of C₅H₇O₂", "B3LYP-D4_lengths_Å": [2.072, 2.074], "ωB97M-V_bond_orders": [0.49, 0.49]}, {"donor": "H₂O", "B3LYP-D4_lengths_Å": [2.203, 2.207, 2.22, 2.22, 2.28], "ωB97M-V_bond_orders": [0.34, 0.34, 0.33, 0.33, 0.28]}], "ωB97M-V_charges_e": {"Sc": 1.45, "C₅H₇O₂": -0.37, "H₂O, on average": 0.18}, "most_positive_proton": {"on": "O", "ωB97M-V_charge_e": 0.441, "B3LYP-D4_bond_length_Å": 0.971}, "ωB97M-V_levels_eV": {"highest filled": -9.188, "lowest empty": 0.358}, "ωB97M-V_dipole_D": 15.5, "ωB97M-V_SMD_solvation_energy_kJ_per_mol": -836.5, "B3LYP-D4_zero_point_energy_kJ_per_mol": 615.5, "symmetry_number": 2, "searched": {"relaxations by the learned potential": 220, "constitutions ranked by DFT": 30, "forms that DFT began to relax": 9}, "other_forms": [{"form": "[Sc(C₅H₇O₂)(H₂O)₆]²⁺", "spin": "singlet", "shape": "square antiprismatic", "donors": {"carbonyl O of C₅H₇O₂": 2, "H₂O": 6}, "free_energy_above_it_with_no_outer_waters_kJ_per_mol": {"ωB97M-V": 10.7, "PBE0-D3(BJ)": 16.9, "r²SCAN-D4": 8.8, "LC-ωPBE-D3(BJ)": 17.8}}, {"form": "[Sc(C₅H₇O₂)(H₂O)₄]²⁺", "spin": "singlet", "shape": "octahedral", "donors": {"carbonyl O of C₅H₇O₂": 2, "H₂O": 4}, "free_energy_above_it_with_no_outer_waters_kJ_per_mol": {"ωB97M-V": -2.7, "PBE0-D3(BJ)": -7.9, "r²SCAN-D4": 0.2, "LC-ωPBE-D3(BJ)": -9.6}}], "B3LYP-D4_harmonic_wavenumbers_cm⁻¹": "32 33 42 90 98 105 107 114 126 139 152 162 171 177 182 191 201 204 213 226 230 250 255 258 282 294 303 316 322 357 366 381 426 429 443 539 542 552 560 568 575 615 670 676 817 962 968 1025 1026 1037 1048 1203 1308 1350 1357 1369 1420 1421 1435 1436 1549 1562 1564 1565 1571 1582 1593 3034 3035 3109 3110 3160 3160 3230 3749 3749 3750 3752 3755 3827 3831 3832 3832 3837", "B3LYP-D4_atoms_Å": "Sc 0.000 0.000 0.000; C -1.975 -3.858 0.891; C -1.480 -2.752 0.006; O -0.886 -1.779 0.595; C -1.671 -2.804 -1.384; C -1.221 -1.794 -2.247; C -1.447 -1.890 -3.727; O -0.601 -0.747 -1.837; H -2.678 -3.441 1.631; H -1.125 -4.278 1.454; H -2.470 -4.656 0.324; H -2.187 -3.663 -1.809; H -2.018 -1.009 -4.063; H -0.474 -1.860 -4.244; H -1.984 -2.805 -4.008; O 1.008 1.851 0.870; O -1.242 1.633 -0.803; O 1.716 0.385 -1.354; O -1.172 0.527 1.810; O 1.606 -0.985 1.149; H 1.599 1.738 1.632; H 1.471 2.450 0.263; H -1.316 1.736 -1.766; H -1.219 2.526 -0.424; H 2.603 0.587 -1.012; H 1.834 -0.211 -2.110; H -1.435 -0.186 2.413; H -0.940 1.295 2.356; H 1.362 -1.584 1.873; H 2.400 -0.506 1.437", "forms_compared_with_outer_waters": {"about": "Each is from its own search, and as DFT left it. Their free energies are by ωB97M-V and the learned potential's vibrations, and are unsure by about 10 kJ/mol. ", "forms": [{"form": "[Sc(C₅H₇O₂)(H₂O)₅]²⁺", "spin": "singlet", "shape": "capped trigonal prismatic", "donors": {"carbonyl O of C₅H₇O₂": 2, "H₂O": 5}, "free_energy_kJ_per_mol": 0}, {"form": "[Sc(C₅H₇O₂)(H₂O)₆]²⁺", "spin": "singlet", "shape": "square antiprismatic", "donors": {"carbonyl O of C₅H₇O₂": 2, "H₂O": 6}, "free_energy_kJ_per_mol": 7}]}, "its_clusters_with_outer_waters": [{"hydrogen_bonds_given_to_the_outer_waters": 9, "hydrogen_bonds_taken_from_them": 3, "ωB97M-V_charge_on_them_e": 0.55, "B3LYP-D4_bonds_to_the_centre_Å": {"carbonyl O of C₅H₇O₂": [2.132, 2.136], "H₂O": [2.185, 2.199, 2.212, 2.213, 2.281]}, "ωB97M-V_chemical_potential_less_that_with_no_outer_waters_kJ_per_mol": -20.8}], "the_first_cluster's_B3LYP-D4_atoms_Å": "Sc 0.000 0.000 0.000; C -2.063 -3.780 1.251; C -1.626 -2.721 0.280; O -0.831 -1.825 0.735; C -2.072 -2.743 -1.050; C -1.649 -1.821 -2.016; C -2.114 -1.952 -3.438; O -0.848 -0.846 -1.764; H -2.549 -3.299 2.116; H -1.174 -4.308 1.632; H -2.751 -4.503 0.797; H -2.749 -3.538 -1.357; H -2.537 -0.993 -3.777; H -1.245 -2.169 -4.082; H -2.857 -2.750 -3.559; O 1.112 1.779 0.897; O -1.082 1.714 -0.816; O 1.665 0.178 -1.424; O -1.410 0.548 1.614; O 1.648 -0.962 1.121; H 2.019 1.558 1.206; H 1.238 2.520 0.242; H -0.737 2.141 -1.643; H -1.285 2.467 -0.196; H 2.429 0.787 -1.274; H 1.441 0.250 -2.380; H -1.711 -0.185 2.171; H -1.160 1.292 2.226; H 1.377 -1.336 1.995; H 2.470 -0.442 1.270; O 1.607 3.729 -0.908; H 1.223 4.546 -0.520; H 1.052 3.517 -1.696; O -0.358 2.479 3.144; H 0.346 2.401 2.464; H -0.107 1.818 3.837; O 0.228 5.814 0.298; H 0.612 6.218 1.093; H -0.055 6.562 -0.252; O 0.580 -4.324 4.495; H 1.470 -4.706 4.428; H 0.396 -4.302 5.447; O 3.703 1.988 -1.075; H 4.343 2.131 -1.788; H 3.121 2.784 -1.052; O 0.226 0.411 4.852; H 0.247 -0.408 4.300; H 1.095 0.449 5.279; O -0.010 2.929 -2.973; H -0.625 3.490 -3.502; H 0.185 2.126 -3.504; O -1.666 3.797 0.825; H -1.452 3.501 1.727; H -1.035 4.530 0.650; O 0.318 -1.868 3.290; H -0.316 -2.003 2.555; H 0.429 -2.747 3.725; O 3.662 0.863 1.385; H 4.266 1.156 2.083; H 3.954 1.286 0.544; O 0.453 0.389 -3.848; H 0.574 -0.138 -4.651; H -0.199 -0.093 -3.289; O -1.746 4.493 -4.423; H -2.602 4.602 -3.979; H -1.428 5.399 -4.564"}, {"species": "[Sc(C₅H₇O₂)(OH)(H₂O)₃]⁺", "spin": "singlet", "coordination_number": 6, "shape": "octahedral", "opposite_each_other": ["H₂O and OH", "H₂O and carbonyl O of C₅H₇O₂", "H₂O and carbonyl O of C₅H₇O₂"], "bonds_to_the_centre": [{"donor": "carbonyl O of C₅H₇O₂", "B3LYP-D4_lengths_Å": [2.075, 2.075], "ωB97M-V_bond_orders": [0.47, 0.47]}, {"donor": "OH", "B3LYP-D4_lengths_Å": [1.934], "ωB97M-V_bond_orders": [0.86]}, {"donor": "H₂O", "B3LYP-D4_lengths_Å": [2.215, 2.218, 2.253], "ωB97M-V_bond_orders": [0.32, 0.31, 0.28]}], "ωB97M-V_charges_e": {"Sc": 1.38, "C₅H₇O₂": -0.41, "H₂O, on average": 0.17, "OH": -0.49}, "most_positive_proton": {"on": "O", "ωB97M-V_charge_e": 0.441, "B3LYP-D4_bond_length_Å": 0.971}, "ωB97M-V_levels_eV": {"highest filled": -9.066, "lowest empty": 0.397}, "ωB97M-V_dipole_D": 14.5, "ωB97M-V_SMD_solvation_energy_kJ_per_mol": -340.5, "B3LYP-D4_zero_point_energy_kJ_per_mol": 511.8, "symmetry_number": 1, "searched": {"relaxations by the learned potential": 220, "constitutions ranked by DFT": 27, "forms that DFT began to relax": 9}, "other_forms": [{"form": "[Sc(C₅H₇O₂)(OH)(H₂O)₄]⁺", "spin": "singlet", "shape": "pentagonal bipyramidal", "donors": {"carbonyl O of C₅H₇O₂": 2, "OH": 1, "H₂O": 4}, "free_energy_above_it_with_no_outer_waters_kJ_per_mol": {"ωB97M-V": 12.7, "PBE0-D3(BJ)": 18.4, "r²SCAN-D4": 11.2, "LC-ωPBE-D3(BJ)": 20.1}}], "B3LYP-D4_harmonic_wavenumbers_cm⁻¹": "30 37 58 80 94 104 107 111 120 127 134 148 151 165 167 171 181 194 224 244 246 251 278 285 315 345 369 417 443 462 492 508 554 572 587 671 675 815 960 962 1026 1026 1037 1044 1209 1299 1350 1357 1367 1421 1422 1435 1437 1556 1564 1572 1576 1588 3034 3034 3108 3108 3159 3159 3226 3754 3754 3756 3830 3833 3835 3846", "B3LYP-D4_atoms_Å": "Sc 0.000 0.000 0.000; C -4.315 0.747 0.586; C -2.842 0.941 0.803; O -2.063 0.206 0.095; C -2.380 1.888 1.734; C -1.022 2.155 1.979; C -0.624 3.201 2.980; O -0.062 1.547 1.382; H -4.573 -0.308 0.774; H -4.553 0.954 -0.471; H -4.922 1.395 1.230; H -3.121 2.461 2.289; H -0.007 3.965 2.479; H 0.007 2.736 3.756; H -1.491 3.681 3.451; O -0.079 -1.392 1.770; O 0.365 0.936 -1.653; O -0.217 -1.944 -1.038; O 2.180 -0.247 0.329; H 0.525 -2.148 1.851; H 0.211 -2.096 -1.896; H 2.554 -0.910 0.930; H 1.047 0.858 -2.332; H 2.812 -0.142 -0.400; H -0.223 -2.798 -0.576; H -0.122 -0.989 2.652", "forms_compared_with_outer_waters": {"about": "Each is from its own search, and as DFT left it. Their free energies are by ωB97M-V and the learned potential's vibrations, and are unsure by about 10 kJ/mol. ", "forms": [{"form": "[Sc(C₅H₇O₂)(OH)(H₂O)₃]⁺", "spin": "singlet", "shape": "octahedral", "donors": {"carbonyl O of C₅H₇O₂": 2, "H₂O": 3, "OH": 1}, "free_energy_kJ_per_mol": 0}, {"form": "[Sc(C₅H₇O₂)(OH)(H₂O)₄]⁺", "spin": "singlet", "shape": "capped trigonal prismatic", "donors": {"carbonyl O of C₅H₇O₂": 2, "OH": 1, "H₂O": 4}, "free_energy_kJ_per_mol": 5}]}, "its_clusters_with_outer_waters": [{"hydrogen_bonds_given_to_the_outer_waters": 7, "hydrogen_bonds_taken_from_them": 5, "ωB97M-V_charge_on_them_e": 0.28, "B3LYP-D4_bonds_to_the_centre_Å": {"carbonyl O of C₅H₇O₂": [2.103, 2.108], "OH": [1.99], "H₂O": [2.127, 2.205, 2.232]}, "ωB97M-V_chemical_potential_less_that_with_no_outer_waters_kJ_per_mol": -25.4}], "the_first_cluster's_B3LYP-D4_atoms_Å": "Sc 0.000 0.000 0.000; C -4.415 0.476 0.301; C -2.971 0.796 0.559; O -2.105 0.091 -0.078; C -2.630 1.836 1.441; C -1.318 2.277 1.683; C -1.066 3.435 2.604; O -0.283 1.742 1.145; H -4.584 -0.601 0.453; H -4.646 0.693 -0.755; H -5.090 1.054 0.944; H -3.442 2.364 1.937; H -0.495 4.208 2.066; H -0.436 3.094 3.442; H -1.994 3.867 2.998; O -0.099 -1.034 1.975; O 0.356 0.851 -1.764; O -0.064 -1.973 -0.792; O 2.180 -0.147 0.291; H 0.244 -1.959 2.028; H 0.603 -2.304 -1.449; H 2.509 -0.978 0.738; H 1.257 0.816 -2.123; H 2.660 -0.113 -0.580; H -0.571 -2.732 -0.396; H 0.283 -0.547 2.759; O -3.018 -1.336 -2.319; H -2.763 -0.915 -1.469; H -2.370 -0.952 -2.953; O -1.549 -3.893 0.342; H -2.119 -4.057 -0.452; H -2.086 -3.343 0.961; O 0.700 -3.673 1.963; H 0.604 -4.188 2.779; H -0.004 -3.990 1.358; O 2.294 1.981 2.174; H 1.389 2.174 1.845; H 2.568 1.277 1.553; O 0.397 -2.121 -4.901; H -0.229 -2.825 -5.127; H -0.161 -1.374 -4.562; O 3.081 -2.430 1.334; H 2.283 -2.957 1.568; H 3.570 -2.324 2.164; O 1.782 -2.566 -2.643; H 2.232 -3.424 -2.645; H 1.304 -2.498 -3.514; O -1.038 -0.093 -3.806; H -1.300 0.648 -4.372; H -0.519 0.309 -3.040; O -3.045 -4.024 -1.935; H -3.008 -3.052 -2.144; H -2.578 -4.460 -2.664; O -2.697 -2.151 2.172; H -2.778 -2.553 3.049; H -1.868 -1.628 2.209; O 0.996 0.349 3.990; H 1.579 0.946 3.459; H 1.599 -0.182 4.533; O 3.127 -0.210 -2.219; H 2.769 -1.102 -2.448; H 4.069 -0.231 -2.443"}], "run_times": ["a search by a learned potential (OrbMol-v2, with a cheap continuum), with single points and forces by B3LYP-D4 in C-PCM water in PySCF, 2 runs (35 to 36 atoms): 962 to 1,084 s each on 16 vCPUs (AMD EPYC).", "relaxation of the likeliest forms by B3LYP-D4 in C-PCM water, in PySCF, 2 runs (32 to 36 atoms): 1,338 to 1,342 s each on 16 vCPUs (AMD EPYC).", "a search by a learned potential (OrbMol-v2, with a cheap continuum), with single points by B3LYP-D4 in C-PCM water in PySCF (3 atoms): 18 s on 8 vCPUs (AMD EPYC).", "relaxation of the likeliest forms by B3LYP-D4 in C-PCM water, in PySCF (3 atoms): 17 s on 4 vCPUs (AMD EPYC).", "vibrations by B3LYP-D4 in C-PCM water, in PySCF (3 atoms): 5 s on 4 vCPUs (AMD EPYC).", "def2-TZVPD single points in PySCF, in four functionals in SMD water, and in ωB97M-V also in C-PCM and a vacuum, 5 runs (3 to 27 atoms): 11 to 1,275 s each on 4 vCPUs (AMD EPYC).", "def2-TZVPD single points in PySCF, in four functionals in SMD water, and in ωB97M-V also in C-PCM and a vacuum, 4 runs (29 to 33 atoms): 835 to 1,162 s each on 8 vCPUs (AMD EPYC, Intel Xeon).", "vibrations by B3LYP-D4 in C-PCM water, in PySCF, 5 runs (26 to 33 atoms): 817 to 1,761 s each on 16 vCPUs (AMD EPYC).", "a search of outer waters by a learned potential (OrbMol-v2, with a cheap continuum), 4 runs (62 to 69 atoms): 1,308 to 2,073 s each on 32 vCPUs (AMD EPYC).", "relaxation with outer waters by B3LYP-D4 in C-PCM water, in PySCF, 3 runs (65 to 69 atoms): 742 to 1,061 s each on 32 vCPUs (AMD EPYC).", "def2-TZVPD single points in PySCF, in three functionals in SMD water, 4 runs (62 to 69 atoms): 1,566 to 3,104 s each on 32 vCPUs (AMD EPYC, Intel Xeon).", "vibrations with outer waters by B3LYP-D4 in C-PCM water, in PySCF, 7 runs (62 to 66 atoms): 2,638 to 5,602 s each on 32 vCPUs (AMD EPYC, Intel Xeon).", "a search for forms with more bound waters by a learned potential (OrbMol-v2, with a cheap continuum), with single points by B3LYP-D4 in C-PCM water in PySCF (32 atoms): 154 s on 8 vCPUs (AMD EPYC).", "relaxation with outer waters by B3LYP-D4 in C-PCM water, in PySCF (62 atoms): 1,576 s on 16 vCPUs (AMD EPYC)."]}